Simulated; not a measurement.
{"formula": "La5V3O7S6", "space_group": "Pmmn", "property": "surface energy and work function", "of": {"face": "(0 1 0)", "terminations": ["O, with La at 0.29 Å beneath it as cut", "LaVOS2, with O at 1.79 Å beneath it as cut"]}, "method": {"name": "r²SCAN on a slab", "program": "dft", "known_error": "In our r²SCAN tests on four faces of Fe and Ni, work functions were 0.25 to 1.0 eV too low, and Fe's mean surface energy matched measurement; other magnets' are untested."}, "notes": ["The slab was started in the crystal's magnetic order, and no other was tried at the face.", "The surface stress is rough: in our test on one face of a metal, it went from 0.8 to 1.9 N/m with the mesh and the thickness.", "The moments are sizes, for each element's outermost atoms, however deep those lie. Each is within a sphere whose radius is about 0.4 of its atom's shortest bond, so a change in that bond at the face changes the value by that alone.", "The cut breaks 12.8 La–S (2.97 to 3.14 Å), 5.1 La–O (2.45 to 2.53 Å) and 2.6 V–O (1.80 Å) bonds per nm², for the two new faces together.", "The slab's two sides differ, so its energy and stress are their means, and any pair of numbers is in the order of the terminations.", "The slab is bare and stoichiometric. A learned potential (PET-OMat) chose its cut and starting positions, from which r²SCAN relaxed it, with its middle held. A reconstruction may have been missed, and no other thickness was tried.", "The remaining notes are on the crystal's structure and ground state.", "Without a U, r²SCAN can turn an insulating oxide or halide with moments into a metal.", "r²SCAN can give a metal moments that are too large, or that the real one lacks, and can choose the wrong order."], "caution": "The crystal's structure or ground state is in some doubt; see the notes after the results.", "values": {"mean_surface_energy_J_per_m2": 0.96, "work_function_eV": [3.98, 3.85], "mean_tensile_surface_stress_averaged_over_directions_N_per_m": 1.8, "outer_atoms_move_out_from_slab_middle_A": [{"O": -0.23}, {"La": -0.13, "V": -0.14, "O": -0.03, "S": 0.23}], "moment_within_spheres_of_topmost_atoms_μB": [{"V": 0.77}, {"V": 0.78}], "their_moment_within_spheres_in_the_crystal_μB": [{"V": 1.1}, {"V": 0.75}]}, "structure": {"origin_choice": 2, "cell": {"a": 3.808, "b": 17.972, "c": 10.257}, "sites": [["La", "2a", 0.25, 0.25, 0.2316], ["La", "4e", 0.25, 0.0866, 0.5865], ["La", "4e", 0.25, 0.6344, 0.0287], ["V", "2b", 0.25, 0.75, 0.3127], ["V", "4e", 0.25, 0.0565, 0.2488], ["O", "2b", 0.25, 0.75, 0.902], ["O", "4e", 0.25, 0.1269, 0.1114], ["O", "4e", 0.25, 0.5028, 0.3957], ["O", "4e", 0.25, 0.6506, 0.2892], ["S", "2a", 0.25, 0.25, 0.5403], ["S", "2a", 0.25, 0.25, 0.8581], ["S", "4e", 0.25, 0.013, 0.8505], ["S", "4e", 0.25, 0.6299, 0.6464]], "relaxed_in": "r²SCAN", "starting_structure": "a calculated one from the Open Quantum Materials Database", "slab": {"atoms": 42, "thickness_A": 18.0, "surface_cell": {"a": 3.81, "b": 10.26, "gamma": 90.0}}}, "ground_state": {"method": "r²SCAN", "program": "dft", "energy_above_hull_meV_per_atom": 0, "magnetic_order": "ferromagnetic", "kind_of_order_is_decided_in_this_method": false}, "notes_on_the_results": {"notes": ["The remaining notes are on the crystal's structure and ground state.", "The magnetic order is undecided, since the lowest states are too close to rank with confidence.", "The ground state's Fermi level lies about 0.2 eV above a gap of about 0.8 eV, with 2 electrons between them for every 42 atoms."]}, "run_times": {"this_property": ["The learned potential PET-OMat, first guess at the structure, which DFT may not use (42 atoms): 16 s on 4 vCPUs (AMD EPYC).", "The learned potential PET-OMat, screening and relaxations of candidate slabs, 4 runs: from 1.7 min (at most 96 atoms, 1 face) to 8.6 min (at most 170 atoms, 7 faces) on 16 vCPUs (AMD EPYC), summing to 17 min.", "r²SCAN relaxation in a fixed cell, 4 runs (spin-polarised, cell with vacuum): from 2.9 min (42 atoms, 40 k-points, 8 steps) to 12 min (84 atoms, 20 k-points, 10 steps) on 16 vCPUs, summing to 27 min.", "r²SCAN single point, 5 runs (spin-polarised): from 84 s (42 atoms, 420 k-points) to 9.5 min (84 atoms, 60 k-points, cell with vacuum) on 16 vCPUs, summing to 24 min.", "r²SCAN single point, 2 runs (42 atoms, spin-polarised): 9 s (360 k-points) and 13 s (90 k-points, cell with vacuum) on one H100 GPU.", "Together these used 18 vCPU-hours and 22 s of an H100.", "These runs were for 4 cuts of its faces together."]}}